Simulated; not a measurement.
{"series": "CH3CHCH3*, on the clean faces of conductors", "what_changes": "the face", "about": "These values are gathered from the members' own records, and the series may have further members that aren't given here. A pair of members is compared in the methods that have both. The methods disagree on it if two put it in opposite orders, each by more than any stated margin, and it's otherwise too close to tell if one is within that margin. Signs are counted likewise. A percentage is null where the mean size is within the margin. Agreement between methods doesn't show that they're right.", "quantities": [{"quantity": "the energy of 3 CH4(g) → CH3CHCH3* + 2.5 H2(g), in eV", "methods_and_checks": ["Plane-wave PAW DFT. rev-vdW-DF2 made the structures and vibrations, from starts that learned potentials proposed, and r²SCAN+rVV10, optB88-vdW and RPBE are single points on those structures. optB88-vdW is close kin to rev-vdW-DF2, so their agreement shows little, and RPBE has no dispersion, so it binds large fragments too weakly. A star marks what is adsorbed. Each fragment is alone in its cell on a clean face, where a film that grows is crowded and rough. Energies are electronic, with no zero-point energy unless they say so. Against 9 binding energies of H, O and small molecules on Ru, Rh and Ir, derived from measurements, the mean absolute error was 0.33 eV (29% of the mean size) in rev-vdW-DF2, 0.49 (43%) in r²SCAN+rVV10, 0.33 (29%) in optB88-vdW and 0.29 (25%) in RPBE. In rev-vdW-DF2, all of them were too strong. RPBE's error is mostly that of NH₃ and two alkanes, which it binds too weakly or not at all. In rev-vdW-DF2, 7 differences between them of over 0.2 eV (0.61 on average) were 25% off, and 100% had the right sign. So rev-vdW-DF2 missed our pass mark (0.2 eV and 25%, with differences under 50% off and 85% right in sign). Trends between faces are barely tested. No measured case had a halogen, a precursor or a large ligand, or was on Mo or a compound."], "members": [{"member": "Al₃Ti(110)", "rev-vdW-DF2": 1.76, "r²SCAN+rVV10": 2.03, "optB88-vdW": 1.68, "RPBE": 2.58}, {"member": "C49-TiSi₂(021)", "rev-vdW-DF2": 1.09, "r²SCAN+rVV10": 1.22, "optB88-vdW": 1.08, "RPBE": 2.18}, {"member": "C54-TiSi₂(111)", "rev-vdW-DF2": 1.41, "r²SCAN+rVV10": 1.59, "optB88-vdW": 1.4, "RPBE": 2.39}, {"member": "C54-TiSi₂(131)", "rev-vdW-DF2": 1.16, "r²SCAN+rVV10": 1.29, "optB88-vdW": 1.13, "RPBE": 2.26}, {"member": "CoSi(100)", "rev-vdW-DF2": 1.31, "r²SCAN+rVV10": 1.41, "optB88-vdW": 1.29, "RPBE": 2.38}, {"member": "NiAl(100)", "rev-vdW-DF2": 1.02, "r²SCAN+rVV10": 1.2, "optB88-vdW": 0.95, "RPBE": 1.92}, {"member": "NiSi(010)", "rev-vdW-DF2": 0.95, "r²SCAN+rVV10": 0.98, "optB88-vdW": 0.91, "RPBE": 2.0}, {"member": "NiSi(111)", "rev-vdW-DF2": 0.72, "r²SCAN+rVV10": 0.8, "optB88-vdW": 0.67, "RPBE": 1.69}, {"member": "NiSi₂(111)", "rev-vdW-DF2": 0.96, "r²SCAN+rVV10": 1.05, "optB88-vdW": 0.9, "RPBE": 1.93}, {"member": "Ni₂Al₃(10-11)", "rev-vdW-DF2": 1.05, "r²SCAN+rVV10": 1.22, "optB88-vdW": 0.98, "RPBE": 1.95}, {"member": "TiN(100)", "rev-vdW-DF2": 1.81, "r²SCAN+rVV10": 1.8, "optB88-vdW": 1.67, "RPBE": 2.83}, {"member": "Ti₅Si₃(0001)", "note": "It has no spin in r²SCAN+rVV10, which would make the slab a stronger magnet. Its energy includes rev-vdW-DF2's change with spin less the clean slab's, of -0.03 eV. It had the program's warning on its electronic state: changed order, unconfirmed state.", "rev-vdW-DF2": 0.42, "r²SCAN+rVV10": 0.54, "optB88-vdW": 0.5, "RPBE": 1.82}, {"member": "W(110)", "rev-vdW-DF2": 1.24, "r²SCAN+rVV10": 1.29, "optB88-vdW": 1.27, "RPBE": 2.44}, {"member": "tetragonal MoSi₂(110)", "rev-vdW-DF2": 1.51, "r²SCAN+rVV10": 1.72, "optB88-vdW": 1.44, "RPBE": 2.6}, {"member": "tetragonal WSi₂(112)", "rev-vdW-DF2": 0.71, "r²SCAN+rVV10": 0.82, "optB88-vdW": 0.66, "RPBE": 1.62}, {"member": "γ-TiAl(110)", "rev-vdW-DF2": 1.84, "r²SCAN+rVV10": 2.11, "optB88-vdW": 1.75, "RPBE": 2.62}, {"member": "η₂-CuAl(001)", "rev-vdW-DF2": 1.2, "r²SCAN+rVV10": 1.44, "optB88-vdW": 1.1, "RPBE": 2.12}, {"member": "θ-CuAl₂(101)", "rev-vdW-DF2": 1.52, "r²SCAN+rVV10": 1.62, "optB88-vdW": 1.46, "RPBE": 2.41}], "agreement": {"margin": 0.05, "all methods but RPBE": {"on_each_member's_sign": {"agree": 18, "disagree": 0}, "on_each_pair's_order": {"agree": 134, "disagree": 1, "too_close_to_tell": 18}}, "all methods": {"on_each_member's_sign": {"agree": 18, "disagree": 0}, "on_each_pair's_order": {"agree": 123, "disagree": 10, "too_close_to_tell": 20}}, "r²SCAN+rVV10 against rev-vdW-DF2": {"on_each_member's_sign": {"agree": 18, "disagree": 0}, "on_each_pair's_order": {"agree": 140, "disagree": 0, "too_close_to_tell": 13}, "mean_difference": 0.136, "mean_absolute_difference_as_percent_of_the_mean_size": 11.4, "mean_absolute_difference_in_changes_between_members_as_percent_of_their_mean_size": 20.1}, "optB88-vdW against rev-vdW-DF2": {"on_each_member's_sign": {"agree": 18, "disagree": 0}, "on_each_pair's_order": {"agree": 138, "disagree": 0, "too_close_to_tell": 15}, "mean_difference": -0.0467, "mean_absolute_difference_as_percent_of_the_mean_size": 4.9, "mean_absolute_difference_in_changes_between_members_as_percent_of_their_mean_size": 12.0}, "RPBE against rev-vdW-DF2": {"on_each_member's_sign": {"agree": 18, "disagree": 0}, "on_each_pair's_order": {"agree": 128, "disagree": 5, "too_close_to_tell": 20}, "mean_difference": 1.0, "mean_absolute_difference_as_percent_of_the_mean_size": 83.3, "mean_absolute_difference_in_changes_between_members_as_percent_of_their_mean_size": 35.3}}}]}